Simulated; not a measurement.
{"formula": "RbBiO2", "space_group": "C2/c", "property": "relaxed structure and formation energy", "method": {"name": "r²SCAN", "program": "dft", "known_error": "On oxides and halides in our tests, it missed measured formation enthalpies by 0.07 eV per atom and volumes by 1% on average. Its competing phases and elements may have used any of our builds. Put on one zero, their energies agreed within 0.13 meV per atom in nine of ten, but about one magnetic run in fifty ended in another state."}, "notes": ["A learned potential took the relaxation's first steps, and DFT finished it. No distortion of lower symmetry was looked for, except any that an order of spins or orbitals brings, so the crystal may be unstable against one.", "The values with spin–orbit coupling rest on a further run, with no atom moved. All the others leave it out. In our tests on four compounds of Pb, formation energies lay 0.12 eV per atom below measured enthalpies on average without the coupling, and 0.03 below with it.", "The hull is built from a list of measured and predicted phases of these elements, in the same method. Most of those were relaxed by a learned potential and then loosely by DFT, which in a few left the potential's cell as it was.", "Without spin–orbit coupling, which lowers free atoms of Tl, Pb, Bi and Po, the cohesive energy is too high.", "The formation energy is relative to bcc Rb, rhombohedral Bi and O₂ molecules."], "structure": {"cell": {"a": 8.089, "b": 8.503, "c": 5.982, "beta": 123.83}, "sites": [["Rb", "4e", 0, 0.1345, 0.25], ["Bi", "4e", 0, 0.5971, 0.25], ["O", "8f", 0.1818, 0.4403, 0.2149]], "relaxed_in": "r²SCAN", "before_relaxation": {"source": "a calculated one from the Materials Project", "space_group": "C2/c", "cell": {"a": 8.087, "b": 8.421, "c": 5.989, "beta": 123.59}, "sites": [["Rb", "4e", 0, 0.133, 0.25], ["Bi", "4e", 0, 0.5985, 0.25], ["O", "8f", 0.1827, 0.4388, 0.2127]]}}, "values": {"formation_energy_eV_per_atom": -1.465, "energy_above_hull_meV_per_atom": 0, "cohesive_energy_eV_per_atom": 3.64, "band_gap_eV": 2.44, "gap_is_direct": true, "least_direct_gap_eV": 2.44, "density_g_per_cm3": 6.34, "volume_Å3_per_atom": 21.36, "magnetic_order": "none", "formation_energy_with_spin_orbit_eV_per_atom": -1.376, "band_gap_with_spin_orbit_eV": 2.36, "least_direct_gap_with_spin_orbit_eV": 2.36, "dimensions_of_bonding": 3, "is_polar": false, "nearest_neighbours_Å": {"Bi–O": 2.08, "Rb–O": 2.85}, "neighbours": {"Rb": "6 O (2 at 2.85, 2 at 2.96 and 2 at 3.05 Å)", "Bi": "4 O (2 at 2.08 and 2 at 2.33 Å, the nearest two 100° apart) [BiO₄, all to one side, with angles of 79, 91, 100 and 164°]", "O": "2 Bi at 2.08 and 2.33 Å (101° apart) and 3 Rb (1 at 2.85, 1 at 2.96 and 1 at 3.05 Å)"}, "shortest_distances_of_other_pairs_Å": {"Bi–Bi": 3.42, "Rb–Bi": 3.76, "Rb–Rb": 3.77}, "lowest_mixture_of_other_formulas": [{"formula": "Rb2Bi4O7", "space_group": "C2/c", "share_of_atoms": 0.542, "formation_energy_eV_per_atom": -1.419, "structure_is_from": "the Materials Project"}, {"formula": "Rb4Bi2O5", "space_group": "P-1", "share_of_atoms": 0.458, "formation_energy_eV_per_atom": -1.461, "structure_is_by_analogy": true}], "energy_above_that_mixture_meV_per_atom": -27}, "notes_on_the_results": {"notes": ["Through its 4 O, Bi shares edges with 2 Bi. That count leaves out Rb.", "Learned potentials relaxed some other structures of this formula and put them higher, and DFT didn't calculate them. The nearest is in space group Pbcm, and is estimated to lie about 70 meV per atom higher.", "The relaxed crystal is itself among the listed phases, one from the Materials Project, and the Materials Project or the COD lists a sample in its space group.", "No moments survive from a start with parallel spins.", "The band gap is direct, at the zone-boundary point k = (0, 1, 0). Here k is in the reciprocal axes of the conventional cell.", "Without spin–orbit coupling, a wide gap in r²SCAN of an oxide of Bi is typically within about 10% of the measured edge of absorption."]}, "run_times": {"relaxation_and_ground_state": ["r²SCAN single point, 3 runs (8 atoms): from 6 s (36 k-points) to 13 s (252 k-points) on 4 vCPUs (AMD EPYC), summing to 27 s.", "r²SCAN relaxation (8 atoms, 60 k-points, 7 steps): 12 s on 4 vCPUs (AMD EPYC).", "r²SCAN single point with band energies, 2 runs (8 atoms, 60 k-points): 8 s (bands at 16 k-points) and 12 s (bands at 116 k-points) on 4 vCPUs (AMD EPYC).", "r²SCAN+SOC single point with band energies (8 atoms, 36 k-points, bands at 10 k-points): 12 s on 4 vCPUs (AMD EPYC).", "Together these used 4.7 vCPU-minutes."]}}